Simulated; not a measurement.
{"formula": "Na2TcF6", "space_group": "P-3m1", "property": "electric field gradients and quadrupole couplings", "method": {"name": "r²SCAN", "program": "dft", "known_error": "In our tests on 74 crystals, none a known magnet or with a U, 83 quadrupole couplings lay typically 10% from the measured ones, but small ones can be far off, and in four salts with nearly degenerate d orbitals Fe's Mössbauer splittings were mostly 1.6 to 3 times too large."}, "notes": ["The gradients are for atoms at rest. Vzz is the tensor's principal value of largest size. A coupling is the size of eQVzz/h, for the isotope's tabulated quadrupole moment Q (Stone, IAEA, INDC(NDS)-0833, 2021).", "The gradients are those of the magnetic state, whose order, uneven filling of the orbitals or slight distortion can give a site a gradient or an asymmetry that the structure's symmetry forbids. Where it makes a site's atoms differ, the largest is given. An NQR line leaves out the hyperfine field of that order, which would split it.", "The remaining notes are on the crystal's structure and ground state.", "r²SCAN can choose the wrong magnetic order, or give one to a crystal that really has none."], "caution": "The crystal's structure or ground state is in some doubt; see the notes after the results.", "structure": {"cell": {"a": 5.543, "c": 4.332}, "sites": [["Na", "2d", "1/3", "2/3", 0.3456], ["Tc", "1a", 0, 0, 0], ["F", "6i", 0.1695, 0.8305, 0.7575]], "relaxed_in": "r²SCAN", "starting_structure": "a calculated one from the Materials Project"}, "values": {"sites": {"Na": {"Vzz_1e21_V_per_m2": -0.38, "asymmetry": 0.0, "Vzz_axis": "along c", "isotope": "23Na", "quadrupole_coupling_size_MHz": 0.949, "highest_NQR_line_MHz": 0.475}, "Tc": {"Vzz_1e21_V_per_m2": 2.37, "asymmetry": 0.0, "isotope": "99Tc", "quadrupole_coupling_size_MHz": 7.39, "highest_NQR_line_MHz": 1.23}, "F": {"Vzz_1e21_V_per_m2": 10.4, "asymmetry": 0.17}}}, "ground_state": {"method": "r²SCAN", "program": "dft", "energy_above_hull_meV_per_atom": 85, "magnetic_order": "antiferromagnetic"}, "notes_on_the_results": {"notes": ["The remaining notes are on the crystal's structure and ground state.", "The crystal lies 85 meV per atom above another structure of this formula, one from OQMD in space group P4_2/mnm.", "Without a U, the gap in r²SCAN of a compound with moments on an open d shell can be several times too narrow."]}, "run_times": {"this_property": ["r²SCAN single point with electric field gradients (18 atoms, 240 k-points, spin-polarised): 19 s on 16 vCPUs (AMD EPYC)."]}}